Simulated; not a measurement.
{"formula": "Sn2SiS4", "space_group": "P2_1/m", "property": "spin–orbit splittings at the band edges", "method": {"name": "r²SCAN with spin–orbit coupling", "program": "dft", "known_error": "In our tests on 11 semiconductors with no atom heavier than tellurium, r²SCAN's split-off energies were typically 5% under the measured ones (in Carrier and Wei, arXiv:cond-mat/0403409), while its gaps are usually too narrow, and its spin splittings have had only one test against measurement (Sakano et al., arXiv:1205.3005)."}, "notes": ["The bands, and so the gap, were made self-consistent with spin–orbit coupling, with no atom moved.", "The crystal has an inversion, which with time reversal keeps every level twofold, so no band's spins are split.", "Coordinates of k are in the reciprocal axes of the conventional cell.", "The remaining notes are on the crystal's structure and ground state.", "The gap in r²SCAN+rVV10 is typically 20 to 30% too narrow, by our tests."], "structure": {"cell": {"a": 6.469, "b": 6.467, "c": 8.482, "beta": 107.96}, "sites": [["Sn", "2e", 0.2197, 0.25, 0.4392], ["Sn", "2e", 0.2707, 0.25, 0.9376], ["Si", "2e", 0.6928, 0.25, 0.2803], ["S", "2e", 0.86, 0.25, 0.539], ["S", "2e", 0.9292, 0.25, 0.1537], ["S", "4f", 0.4761, 0.502, 0.2056]], "relaxed_in": "r²SCAN+rVV10", "starting_structure": "a calculated one from the Alexandria database"}, "values": {"r²SCAN_gap_without_the_coupling_eV": 1.63, "r²SCAN_gap_with_the_coupling_eV": 1.61, "valence_top_at": "near k = (0.5, 0.17, 0)", "conduction_bottom_at": "near k = (0.29, 0, −0.3)", "valence_spin_splitting_meV": 0, "valence_spin_splitting_coefficient_α_eV_Å": 0, "conduction_spin_splitting_meV": 0, "conduction_spin_splitting_coefficient_α_eV_Å": 0}, "measured": ["Measured on SiSn2S4 (monoclinic, P21/c): band gap 2.0 eV."], "ground_state": {"method": "r²SCAN+rVV10", "program": "dft", "energy_above_hull_meV_per_atom": 30, "magnetic_order": "none"}, "notes_on_the_results": {"notes": ["Without the coupling, neither edge is a threefold level that lies clear of the other bands, so no split-off energy is given.", "The remaining notes are on the crystal's structure and ground state.", "Another structure of this formula, one built by analogy with a form of Pb₂SiSe₄, in space group P2_1/c, lies 26 meV per atom below the crystal."]}, "run_times": {"this_property": ["r²SCAN single point, 2 runs (14 atoms): 10 s (30 k-points) and 18 s (120 k-points) on 4 vCPUs.", "r²SCAN single point with band energies, 3 runs (14 atoms, 30 k-points): from 7 s (bands at 58 k-points) to 10 s (bands at 76 k-points) on 16 vCPUs (AMD EPYC), summing to 24 s.", "r²SCAN single point with band energies (14 atoms, 30 k-points, bands at 9 k-points): 7 s on 4 vCPUs (AMD EPYC).", "r²SCAN+SOC single point with band energies (14 atoms, 30 k-points, with a search for the band edges over many further k-points): 13 s on 16 vCPUs (AMD EPYC).", "Together these used 12 vCPU-minutes."]}}